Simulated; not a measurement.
{"formula": "K4Y3BiSe8", "space_group": "R-3m", "property": "relaxed structure and formation energy", "method": {"name": "r²SCAN+rVV10", "program": "dft"}, "notes": ["A learned potential took the relaxation's first steps, and DFT finished it. No distortion of lower symmetry was looked for, except any that an order of spins or orbitals brings, so the crystal may be unstable against one.", "The values with spin–orbit coupling rest on a further run, with no atom moved. All the others leave it out. In our tests on four compounds of Pb, formation energies lay 0.12 eV per atom below measured enthalpies on average without the coupling, and 0.03 below with it.", "The hull is built from a list of measured and predicted phases of these elements, in the same method. Most of those were relaxed by a learned potential and then loosely by DFT, which in a few left the potential's cell as it was.", "In our tests the cohesive energies of 22 transition metals missed by 0.4 eV per atom on average, and a compound carries its elements' errors in proportion.", "Without spin–orbit coupling, which lowers free atoms of Tl, Pb, Bi and Po, the cohesive energy is too high.", "A label such as K1 counts that element's sites, in the structure's order.", "The formation energy is relative to bcc K, hcp Y (ferromagnetic in r²SCAN+rVV10, unlike the real metal; the moments lower that metal by about 40 meV per Y atom), rhombohedral Bi and trigonal Se.", "Our list of phases has no other structure of this formula, so none was compared.", "Without spin–orbit coupling, the gap in r²SCAN+rVV10 of a compound of Pb, Bi or Po can be far wider than the real one, as it is in PbTe and Bi₂Te₃.", "With spin–orbit coupling a gap in r²SCAN+rVV10 is usually too narrow, so it needn't be nearer the real one than the gap without."], "caution": "Some of these results are doubtful; see the notes after them.", "values": {"formation_energy_eV_per_atom": -1.776, "energy_above_hull_meV_per_atom": 1, "cohesive_energy_eV_per_atom": 4.33, "band_gap_eV": 2.58, "density_g_per_cm3": 4.54, "volume_Å3_per_atom": 28.92, "magnetic_order": "none", "formation_energy_with_spin_orbit_eV_per_atom": -1.755, "band_gap_with_spin_orbit_eV": 2.23, "dimensions_of_bonding": 3, "is_polar": false, "nearest_neighbours_Å": {"Y–Se": 2.88, "Bi–Se": 2.94, "K–Se": 3.24}, "neighbours": {"K1": "6 Se at 3.24 Å [KSe₆ octahedron, angles 79 to 101°]", "K2": "6 Se (2 at 3.28 and 4 at 3.29 Å) [KSe₆ octahedron, angles 80 to 100°]", "Y": "6 Se (4 at 2.88 and 2 at 2.89 Å) [YSe₆ octahedron, angles 86 to 94°]", "Bi": "6 Se at 2.94 Å [BiSe₆ octahedron, angles 86 to 94°]", "Se1": "3 Y at 2.89 Å and 3 K at 3.28 Å", "Se2": "2 Y at 2.88 Å, 1 Bi at 2.94 Å and 3 K (1 at 3.24 and 2 at 3.29 Å)"}, "lowest_mixture_of_other_formulas": [{"formula": "KYSe2", "space_group": "R-3m", "share_of_atoms": 0.75, "formation_energy_eV_per_atom": -2.06, "structure_is_by_analogy": true}, {"formula": "KBiSe2", "space_group": "R-3m", "share_of_atoms": 0.25, "formation_energy_eV_per_atom": -0.928}], "energy_above_that_mixture_meV_per_atom": 1}, "structure": {"cell": {"a": 8.408, "c": 22.671}, "sites": [["K", "3a", 0, 0, 0], ["K", "9e", 0.5, 0, 0], ["Y", "9d", 0.5, 0, 0.5], ["Bi", "3b", 0, 0, 0.5], ["Se", "6c", 0, 0, 0.2358], ["Se", "18h", 0.1637, 0.8363, 0.0966]], "relaxed_in": "r²SCAN+rVV10", "before_relaxation": {"source": "a calculated one from the Alexandria database", "space_group": "R-3m", "cell": {"a": 8.495, "c": 23.067}, "sites": [["K", "3a", 0, 0, 0], ["K", "9e", 0.5, 0, 0], ["Y", "9d", 0.5, 0, 0.5], ["Bi", "3b", 0, 0, 0.5], ["Se", "6c", 0, 0, 0.235], ["Se", "18h", 0.1635, 0.8365, 0.0975]]}}, "notes_on_the_results": {"notes": ["Through its 6 Se, Y shares edges with 4 Y and 2 Bi. Through its 6 Se, Bi shares edges with 6 Y. That count leaves out K.", "No moments survive from a start with parallel spins.", "Whether the band gap is direct is left open, since the calculated cell is nearly 4 copies of a smaller one, whose bands it folds together."], "on_the_method": {"known_error": "On compounds with a large volume per atom in our tests, it missed measured formation enthalpies by 0.06 eV per atom and volumes by 1.7% on average. Its competing phases and elements may have used any of our builds. Put on one zero, their energies agreed within 0.13 meV per atom in nine of ten, but about one magnetic run in fifty ended in another state."}}, "run_times": {"relaxation_and_ground_state": ["The learned potential PET-MAD, first guess at the structure, which DFT may not use (16 atoms): 11 s on 4 vCPUs (AMD EPYC).", "r²SCAN+rVV10 single point, 3 runs (16 atoms): from 11 s (16 k-points) to 29 s (108 k-points) on 4 vCPUs (Intel Xeon), summing to 65 s.", "r²SCAN+rVV10 relaxation (16 atoms, 25 k-points, 5 steps): 14 s on 16 vCPUs (Intel Xeon).", "r²SCAN+rVV10 single point with band energies, 2 runs (16 atoms, 25 k-points): 8 s (bands at 36 k-points) and 13 s (bands at 24 k-points) on 16 vCPUs (Intel Xeon).", "r²SCAN+rVV10 single point with band energies (16 atoms, 25 k-points, bands at 15 k-points): 18 s on 4 vCPUs (Intel Xeon).", "r²SCAN+rVV10+SOC single point with band energies, 2 runs (16 atoms, 16 k-points): 12 s (with a search for the band edges over many further k-points) and 16 s (bands at 9 k-points) on 16 vCPUs (Intel Xeon).", "Together these used 23 vCPU-minutes."]}}